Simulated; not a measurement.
{"formula": "NaAgUSe3", "space_group": "Cmcm", "property": "electric field gradients and quadrupole couplings", "method": {"name": "r²SCAN+rVV10", "program": "dft", "known_error": "In our tests on 74 crystals, none a known magnet or with a U, 83 quadrupole couplings lay typically 10% from the measured ones, but small ones can be far off, and in four salts with nearly degenerate d orbitals Fe's Mössbauer splittings were mostly 1.6 to 3 times too large."}, "notes": ["The gradients are for atoms at rest. Vzz is the tensor's principal value of largest size. A coupling is the size of eQVzz/h, for the isotope's tabulated quadrupole moment Q (Stone, IAEA, INDC(NDS)-0833, 2021). A site's number counts its element's sites in the structure's order.", "Spin–orbit coupling is left out, which can move the gradients at and beside U. In our tests it moved some heavy elements' by next to nothing, and Bi's in Bi₂Se₃ by over half.", "The gradients are those of the magnetic state, whose order, uneven filling of the orbitals or slight distortion can give a site a gradient or an asymmetry that the structure's symmetry forbids. Where it makes a site's atoms differ, the largest is given. An NQR line leaves out the hyperfine field of that order, which would split it.", "The remaining notes are on the crystal's structure and ground state.", "A partly filled 5f shell has several states in r²SCAN, and a calculation can end in one that is up to 0.1 eV per atom above the lowest, with another gap and another ranking of the magnetic orders.", "The ground state's moments on uranium are the spins alone, without the orbital moments that spin–orbit coupling brings. The real moments on uranium, and their order, may be quite different, or they may vanish.", "r²SCAN puts the filled 5f levels of uranium too high and the empty ones too low, so the real gap may be much wider than r²SCAN's.", "r²SCAN+rVV10 can choose the wrong magnetic order, or give one to a crystal that really has none."], "caution": "Some of these results are doubtful; see the notes after them.", "structure": {"cell": {"a": 4.185, "b": 13.396, "c": 10.801}, "sites": [["Na", "4c", 0, 0.2485, 0.25], ["Ag", "4c", 0, 0.5346, 0.25], ["U", "4a", 0, 0, 0], ["Se", "4c", 0, 0.9142, 0.25], ["Se", "8f", 0, 0.3606, 0.5507]], "relaxed_in": "r²SCAN+rVV10", "starting_structure": "a calculated one from the Open Quantum Materials Database"}, "values": {"sites": {"Na": {"Vzz_1e21_V_per_m2": 0.23, "asymmetry": 0.92, "Vzz_axis": "along c", "isotope": "23Na", "quadrupole_coupling_size_MHz": 0.59, "highest_NQR_line_MHz": 0.334}, "Ag": {"Vzz_1e21_V_per_m2": -3.13, "asymmetry": 0.5}, "U": {"Vzz_1e21_V_per_m2": null}, "Se1": {"Vzz_1e21_V_per_m2": -6.57, "asymmetry": 0.83}, "Se2": {"Vzz_1e21_V_per_m2": 12.1, "asymmetry": 0.12}}}, "ground_state": {"method": "r²SCAN+rVV10", "program": "dft", "energy_above_hull_meV_per_atom": 14, "magnetic_order": "antiferromagnetic"}, "notes_on_the_results": {"notes": ["In 10²¹ V/m², Vzz comes out as +14.0 (asymmetry 0.57) at U. That isn't given as a value, since the f shell may be partly filled, and this calculation can't be relied on for which of its orbitals are filled.", "Where the asymmetry is near 1, Vzz's sign and axis say little.", "The remaining notes are on the crystal's structure and ground state.", "In its magnetic order, a distortion strains the crystal by up to 0.3% and shifts atoms by up to 0.01 Å, which is averaged out in the structure that is given."]}, "run_times": {"this_property": ["r²SCAN+rVV10 single point with electric field gradients (24 atoms, 72 k-points, spin-polarised): 18 min on 16 vCPUs (Intel Xeon)."]}}